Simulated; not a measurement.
{"formula": "CdZnSe2", "space_group": "R3m", "property": "lattice thermal conductivity", "of": {"temperature_K": 300}, "method": {"name": "the phonons' Boltzmann equation with three-phonon, four-phonon and isotope scattering, and wave-like tunnelling between branches, on forces from r²SCAN+rVV10", "program": "The DFT code, phono3py 4.13 and FourPhonon 1.3, with our own scripts for the force constants", "known_error": "In our test of r²SCAN near 300 K on 44 crystals that are bonded in three dimensions, it lay typically 13% above single crystals' measured values and 50% above polycrystals', and one in ten was off by a factor of 2."}, "notes": ["Cd and Zn are ordered here on sites with like surroundings, over which a real sample may mix them at random. The conductivity is the ordered model's. Scattering by disorder is left out, so the disordered alloy's may be several times lower, above all where it mixes unlike masses.", "The conductivity is a mean over directions, for the perfect lattice as it is at 0 K, whether or not that survives to this temperature.", "The force constants were fitted to the forces in 150 randomly displaced supercells, with Born charges found by perturbation theory with r²SCAN.", "The strongest bonds set the cubic forces' share, which says little of a loosely held atom.", "The carriers' medians are weighted by the heat that each mode carries, and that of the free path needn't be the product of the other two. These medians follow whichever modes still carry the heat, so more scattering can raise them.", "Branches are counted from the lowest at each wavevector.", "The phonons' mesh has 3,249 wavevectors, and a listed mode's share of the heat is that of all its equivalent wavevectors together. The modes nearest Γ also stand for the longer waves that the mesh misses, so their shares, and those of the lowest frequencies, depend on the mesh. The four-phonon rates are sampled at random, so the lifetime and share of a mode that is scattered mostly that way can be far off.", "Tunnelling between branches is in the conductivity, and is left out of the shares of the heat and of the medians.", "The grains' walls are taken to scatter every phonon. The values by axis within one grain have the bulk crystal's tunnelling.", "An element's sites are numbered in the order in which the structure lists them.", "Wavevectors q are in the reciprocal axes of the conventional cell.", "The remaining notes are on the crystal's structure and ground state.", "The gap in r²SCAN+rVV10 is typically 20 to 30% too narrow, by our tests."], "structure": {"cell": {"a": 4.135, "c": 20.51}, "sites": [["Cd", "3a", 0, 0, 0], ["Zn", "3a", 0, 0, 0.4974], ["Se", "3a", 0, 0, 0.1282], ["Se", "3a", 0, 0, 0.6161]], "relaxed_in": "r²SCAN+rVV10", "starting_structure": "a calculated one from the Materials Project"}, "values": {"conductivity_W_per_m_K": 5.7, "conductivity_by_axis_W_per_m_K": {"a": 5.8, "b": 5.8, "c": 5.3}, "isotopically_pure_conductivity_W_per_m_K": 5.8, "conductivity_in_100_nm_grains_W_per_m_K": 3.3, "conductivity_by_axis_within_one_100_nm_grain_W_per_m_K": {"a": 3.5, "b": 3.5, "c": 2.7}, "frequency_below_which_heat_is_carried_in_100_nm_grains_cm-1": {"50%": 48, "90%": 106}, "percent_of_heat_by_the_lowest_three_branches_in_100_nm_grains": 58, "lattice_thermal_diffusivity_mm2_per_s": 3.6, "isochoric_heat_capacity_MJ_per_m3_K": 1.57, "heat_carriers": {"median_free_path_nm": 68, "median_speed_km_per_s": 1.9, "median_lifetime_ps": 36, "percent_of_heat_capacity_that_carries_half_the_heat": 1.2}, "frequency_below_which_heat_is_carried_cm-1": {"50%": 34, "90%": 85}, "percent_of_heat_by_frequency_cm-1": {"0 to 20": 25, "20 to 40": 34, "40 to 60": 19, "60 to 80": 11, "80 to 100": 5, "100 to 120": 3, "over 120": 4}, "percent_of_heat_by_branch": {"1": 25, "2": 28, "3": 19, "4": 9, "5": 16, "6": 2, "7 to 12": 1}, "modes_that_carry_the_most_heat": [{"branch": 3, "at": "q = (1/19, 0, 0)", "equivalent_wavevectors": 6, "frequency_cm-1": 20, "speed_km_per_s": 4.1, "lifetime_ps": 110, "percent_of_heat": 4.0}, {"branch": 1, "at": "q = (1/19, 0, 0)", "equivalent_wavevectors": 6, "frequency_cm-1": 9, "speed_km_per_s": 2.1, "lifetime_ps": 330, "percent_of_heat": 3.4}, {"branch": 2, "at": "q = (1/19, 0, 0)", "equivalent_wavevectors": 6, "frequency_cm-1": 9, "speed_km_per_s": 1.9, "lifetime_ps": 360, "percent_of_heat": 3.2}, {"branch": 3, "at": "q = (1/19, 0, 1/3)", "equivalent_wavevectors": 6, "frequency_cm-1": 28, "speed_km_per_s": 3.8, "lifetime_ps": 76, "percent_of_heat": 2.5}, {"branch": 3, "at": "q = (0, 1/19, 1/3)", "equivalent_wavevectors": 6, "frequency_cm-1": 29, "speed_km_per_s": 3.8, "lifetime_ps": 64, "percent_of_heat": 2.1}, {"branch": 1, "at": "q = (1/19, 0, 1/3)", "equivalent_wavevectors": 6, "frequency_cm-1": 14, "speed_km_per_s": 1.9, "lifetime_ps": 230, "percent_of_heat": 1.9}, {"branch": 1, "at": "q = (1/19, 1/19, 1/3)", "equivalent_wavevectors": 12, "frequency_cm-1": 19, "speed_km_per_s": 2.1, "lifetime_ps": 99, "percent_of_heat": 1.6}, {"branch": 2, "at": "q = (1/19, 0, 1/3)", "equivalent_wavevectors": 6, "frequency_cm-1": 15, "speed_km_per_s": 1.9, "lifetime_ps": 170, "percent_of_heat": 1.5}], "heat_capacity_weighted_anharmonic_linewidth_percent_of_frequency": 2.0, "cubic_forces_at_classical_thermal_displacements_percent_of_harmonic": 23, "four_phonon_percent_of_heat_carrying_phonons_scattering": 22, "tunnelling_percent_of_conductivity": 1}, "ground_state": {"method": "r²SCAN+rVV10", "program": "dft", "energy_above_hull_meV_per_atom": 27, "magnetic_order": "none"}, "notes_on_the_results": {"notes": ["The conductivity would be 31% higher without four-phonon scattering, and 3% lower in the relaxation-time approximation.", "Our own correction for the longest sound waves, which phono3py's mesh samples poorly, gives 10% of the conductivity.", "By the fitted force constants, the lowest optical mode at Γ is 40 cm⁻¹, moving the atoms mostly perpendicular to c, with 42% of its kinetic energy on Se (28% on Se1 and 14% on Se2), 29% on Cd and 29% on Zn; and the lowest mode of the waves that double the cell, at q = (0, 0, 3/2), is 29 cm⁻¹, moving the atoms mostly perpendicular to c, with 49% of its kinetic energy on Cd, 40% on Se (30% on Se2 and 10% on Se1) and 11% on Zn. Under 40 cm⁻¹ the fit can be off by tens of cm⁻¹, and can hide a weak instability.", "A separate calculation of its harmonic spectrum, by frozen waves, found no imaginary mode at its own wavevectors.", "The remaining notes are on the crystal's structure and ground state.", "Another structure of this formula, one built by analogy in space group I-42d, lies 23 meV per atom below the crystal."]}, "run_times": {"this_property": ["Drawing of randomly displaced supercells: 1 s on 4 vCPUs (AMD EPYC).", "r²SCAN+rVV10 single point, 62 runs: from 9 s (32 atoms, 12 k-points) to 26 s (32 atoms, 24 k-points) on 16 vCPUs (AMD EPYC), summing to 14 min.", "r²SCAN+rVV10 single point, 92 runs: from 10 s (16 atoms, 2×2×2 k-mesh) to 48 s (20 atoms, 18 k-points) on 4 vCPUs (AMD EPYC), summing to 36 min.", "r²SCAN DFPT permittivity and Born charges with their ground state (4 atoms, 256 k-points, 864-point k-mesh for the density and further k-points of its own for the field's response): 67 s on 4 vCPUs (AMD EPYC).", "phono3py and FourPhonon, phonon Boltzmann transport with three-phonon scattering and randomly sampled four-phonon processes, after a fit of force constants to given forces (4 atoms, 3,249 three-phonon q-points): 2.5 min on 16 vCPUs (Intel Xeon).", "Together these used 6.8 vCPU-hours."]}}